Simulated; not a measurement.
{"film": "Rh", "face": "Rh(100)", "precursor": "Rh(C2H4)2(acac)", "co_reactants": ["SiH4"], "abbreviations": {"Hacac": "acetylacetone (enol), C5H8O2", "acac": "acetylacetonate, C5H7O2"}, "about": "A calculated cycle of thermal atomic layer deposition (ALD), in growth on one face of the film itself, so it says nothing of nucleation on another material. Its values are calculated, and use a measurement only where they say so. The precursor and the process may never have been tried, and volatility wasn't calculated. * marks an adsorbed species, (g) a gas and (s) a solid. Formulas show which atoms are joined, and no multiple bonds.", "caveat": "In rev-vdW-DF2's tests of this slab with Cl, CO and an adatom, a finer k-mesh than the energies' moved an energy of adsorption by up to 0.01 eV (0.6%), a wider cell (where the site was the same) by 0.007 eV (0.4%), and more held layers by 0.02 eV (1.1%), where the percentages are of those energies' mean size.", "series": ["Thermal ALD on Rh(100) with SiH4, in which the metal's precursor changes", "Thermal ALD on Rh(100) from Rh(C2H4)2(acac), in which the co-reactant changes", "Thermal ALD from Rh(C2H4)2(acac) and SiH4, in which the film or its face changes"], "conditions": "Rh(C2H4)2(acac) at 10 Pa for 2 s, then SiH4 at 100 Pa for 10 s, each followed by 5 s in vacuum.", "method": {"slab": "The slab was cut from the crystal at rev-vdW-DF2's lattice (a = 3.811 Å), and is 7.6 Å thick, with its lowest 60% of atoms held. In rev-vdW-DF2 its surface energy is 14% above that of the lowest face that was tried, (111).", "dft": "Plane-wave PAW DFT in our DFT code. Each adsorbed fragment and each step was calculated alone on a slab about 11 to 14 Å wide. Learned potentials proposed poses and paths, and rev-vdW-DF2 gave the structures and the adsorbates' harmonic vibrations. r²SCAN+rVV10, optB88-vdW and RPBE are single points on those. optB88-vdW is close kin to rev-vdW-DF2, so their agreement shows little. RPBE has no dispersion, and can leave a molecule unbound on those structures, which acts as a false barrier to its landing, so its kinetics means little for bulky precursors.", "network": "The steps were listed by rule: the loss of each ligand, the scissions of small fragments, chosen transfers of H and of ligands, and the ways to volatile products. A step outside that list may be faster. A metal complex or silane that any of our cycles doses is taken only in the pose in which it lands, even where a step makes it on the face. Some have a form that is lower by 0.2 to about 2 eV, so such a step can be far too slow. A larger ligand breaks down only by the one or two routes that a rough search with the learned potential PET-MAD found easiest, and takes H in one order. That choice matters: for one Ru precursor, adding other cycles' carbon fragments cut the growth 7 to 600 times, and the precursor's own deposition thousands of times.", "rates": "Harmonic transition-state theory, on the adsorbates' own modes less a saddle's lowest, with those under 50 cm⁻¹ raised to that, and ideal gases with their full entropy. There's no tunnelling, and equivalent paths count once. Diffusion and a molecule's landing in its adsorbed state are assumed to have no barrier. An atom joins or leaves a solid, with no barrier, as a bare adatom. On a flat face a lone one usually lies well above the solid, so the last ligand may leave more easily at a real step or island. A metal atom can also do so with one of the face's O, as at a kink, and in a further run with one halogen. Either can give etching, which may or may not be real. Where DFT's layers of a compound film's own elements, or of Al or Zn, gather into islands, atoms also pass straight between those and the solids, which can speed etching as well as growth, though a step's values are a lone adatom's. Other atoms first have to leave theirs.", "simulation": "Our own mean-field rate equations, with 15 sites a nm² and nothing fitted to measurements, ran from the clean face for up to 100 cycles. Residues can go on building up for thousands, so even a growth that isn't marked as still changing may later fall, or stop. By-products never return, one with a metal, Si or B but no C or H leaves no faster than its vapour pressure in that functional allows (where it isn't also a reactant, and the calculated solids and 100 Pa of O2 can make it up; RPBE's is often many powers of ten above the others', and can give false etching), and the face keeps its structure. In a cycle, residues stay on top and block the face, and a solid that their chemical potentials favour is only noted. The precursor was also run by itself, on the steps that all its cycles on this face share, and once more with its metal's carbides, nitrides, oxides and phosphides free to grow and one atomic layer of the film within reach. Any carbon of its own can also become graphite, with no barrier, in a third such run, and in no other. In those three its own O, and its N except on a nitride, are crowded as its other fragments are. No other solid has a surface of its own, so the model can miss the growth of an oxide that ends a real window. The cycles ended sooner only where they repeated exactly, or were very slow to integrate. Any others are marked as still changing if their deposit varied by over 5% plus 0.005 atoms a nm² in the last 30, unless they swing. A swing's mean can depend on the time steps. Si or B that nothing takes up stays adsorbed, so its dose limits itself by assumption. Bare foreign adatoms that are under 1e-20 a site name no solid, unless the face also holds islands of them, or bare carbon chains.", "crowding": "A fragment's binding weakens as in DFT's layers of it, or of one with the same two or more atoms other than H, and steeply beyond the densest, which a small cell can make too sharp for a large ligand. Any other, and NH3, is raised by the layer's spreading pressure times its van der Waals footprint, and if it's volatile by at most its binding. Any attraction in DFT's layers is left out, unless single atoms gather into islands. A gas with a calculated vapour pressure counts as volatile above 1e-4 Pa, a sharp switch that can itself start or stop the growth. Only this cycle's own layers lend their curves, so another cycle on this face may crowd the same fragment differently. A molecule that may lie on top of the layer takes almost no room, so one that evaporates slowly can pile up past a layer. A metal complex's saddle is raised as its reactants are, and any other by the mean of its two sides. There are no hydrogen bonds between unlike species, so NH3 and H2O are hindered too much. In 5678 of our rev-vdW-DF2 calculations of a fragment or a saddle in a layer of another, made after this rule was chosen, the mean rise was 0.52 eV, and 0.80 eV by this rule, whose mean error was 0.50 eV (77% of the rises' mean size). 40% of those layers were of O, CO, Cl or F, and 75% on pure metals. A full layer can jam, since a step's products need their whole size in it, which can give a false lack of growth. Growth can be very sensitive to those sizes: making one residue 7% smaller cut one cycle's a hundredfold, and giving fragments that differ only in H their own sizes, in place of one, moved some onsets by over 200 K, in several functionals alike. The model also assumes that H crowds only H, that bare metal atoms crowd only each other, that a co-reactant's own O, N, halogen, Si, B, Al or Zn species crowd only each other (but for O beside a halide or oxide precursor), and that all the rest crowd each other. In DFT's layers those groups do crowd each other. The assumption stands in for a real layer's defects and for reactions on top of it, so the groups' amounts can add up to more than a real face holds. One further run has a single group. Where a layer was calculated in two cells, and its lone fragment binds more strongly in the wider one than in the narrower, that gain is left out, as is any smaller repulsion."}, "checks_against_measurements": ["This model missed our pass mark against published processes (70% of each outcome right, and temperatures within 50 K, better than guessing their median and 75% in order). So did an earlier version, whose cases guided its changes. It ran at its own doses, on flat faces, and is fitted to no case, but wasn't built blind to any. Growth counted, self-limited or not, at any temperature that the paper tried, unless one foreign solid stayed favoured. The figures are rev-vdW-DF2's. Its new cases are too few for a pass. Of 6 processes that grew the metal, it grew it in 3, but all of those are just old cases with one more dose. In 6 that grew an oxide or a nitride, it grew no metal, but nothing else either. For 7 precursors, its temperatures of decomposition were a mean 219 K from the published ones (42% of the absolute temperature; +162 K with its sign), or 120 K (23%; +40 K) if their carbon can become graphite, against 85 K for guessing their median. Many of the published ones are only upper bounds, and one is disputed. On the old cases, which are no test of the changes, it grew the metal in 19 of the 24 that did (RPBE in 4, and rev-vdW-DF2 in 2 if every adsorbate crowds every other), and wrongly in 3 of the 11 that didn't. It was off by 78 K (16%; +58 K) in 18 lowest reported temperatures of growth, against 47 K for guessing, and by 267 K (50%; +255 K) in 8 of decomposition, or 126 K (24%; +37 K) with graphite, against 86 K. Temperatures outside 50 to 650 °C count as those ends, and without graphite 9 of the 15 precursors didn't decompose below 650 °C. Most of the processes that grew the metal burn the ligands of Ru, Rh or Ir, and none confirms the model's growth from a chloride, or of a silicide or an aluminide.", "The model also missed our pass mark on published processes for Co, Cu, Ni, Pt, W and four nitrides, with no silicide or aluminide among them. They were listed beforehand, but the model was then changed after runs on closely related cycles, and a few weren't calculated. In rev-vdW-DF2 it grew the metal in 13 of 15 that did (7 if every adsorbate crowds every other, and 4 in RPBE), though two of those were only a Cu precursor's own decomposition. The count stayed at 13 until more of nitrogen's steps were added, which made it 14, but that came after these results had been seen, so the gain is no test. It grew the metal in just 2 of 12 more that had been set aside as poorer tests. It grew a conducting nitride in 2 of 10 that did, and only from 450 °C. Of 28 that gave an oxide, another nitride or nothing, it wrongly grew the conductor in 11 (4 with that crowding), and nothing in 14. With O₂ or O₃ as the only co-reactant, all 12 processes of Co, Cu, Ni and W really gave oxides, but it gave the metal in 7. It was off by a mean 122 K (23% of the absolute temperature; +89 K with its sign) in 11 lowest reported temperatures of growth, most of all on the nitrides, against 79 K for guessing their median. In 11 temperatures of decomposition, many only bounds and none on Cu or Ni, it was off by 264 K (51%; +264 K), or 135 K (26%; +84 K) with graphite, against 66 K. Those figures count as 650 °C the 2 that didn't grow below that, and the 7 that didn't decompose (1 with graphite).", "Against the tabulated enthalpies of 26 whole reactions of 12 precursors (halides, carbonyls and RuO₄), for each molecule of precursor, the mean absolute error was 1.57 eV (47% of the mean size) in rev-vdW-DF2, 1.59 (47%) in r²SCAN+rVV10, 1.94 (57%) in optB88-vdW and 1.76 (52%) in RPBE. Every one was too far uphill in every method, so the methods' spread doesn't show this error. VASP repeated three of them in all but RPBE, and was a further 0.05 to 0.36 eV uphill (2% to 13% of the error). In rev-vdW-DF2, 93 differences between them of over 0.3 eV (5.1 on average) were 15% off, and 95% had the right sign. So rev-vdW-DF2 missed our pass mark (0.5 eV and 15%). For 3 that burn two precursors' ligands, the mean absolute error was 5.53 eV (8.9% of the mean size) in rev-vdW-DF2, 4.46 (7.1%) in r²SCAN+rVV10, 5.67 (9.1%) in optB88-vdW and 4.88 (7.8%) in RPBE. So rev-vdW-DF2 missed our pass mark (the same).", "Against 15 barriers of small molecules on Ru, Rh, Ir and NiAl, derived from measurements (three are those of functionals that match molecular beams, one of them RPBE), the mean absolute error was 0.41 eV (46% of the mean size) in rev-vdW-DF2, 0.50 (55%) in r²SCAN+rVV10, 0.35 (39%) in optB88-vdW and 0.16 (18%) in RPBE. On average rev-vdW-DF2 put the 7 from the gas 0.56 eV (77%) too low, the 5 splittings on the surface 0.29 eV (31%) too low and the 3 recombinations 0.28 eV (22%) too high. In rev-vdW-DF2, 29 differences between them of over 0.2 eV (0.87 on average) were 58% off, and 86% had the right sign. So rev-vdW-DF2 missed our pass mark (0.2 eV and 25%, with differences under 50% off and 85% right in sign). RPBE met it. Trends between faces are barely tested. No measured case had a halogen, a precursor or a large ligand, or was on Mo or a silicide.", "Against 9 binding energies of H, O and small molecules on Ru, Rh and Ir, derived from measurements, the mean absolute error was 0.33 eV (29% of the mean size) in rev-vdW-DF2, 0.49 (43%) in r²SCAN+rVV10, 0.33 (29%) in optB88-vdW and 0.29 (25%) in RPBE. In rev-vdW-DF2, all of them were too strong. RPBE's error is mostly that of NH₃ and two alkanes, which it binds too weakly or not at all. In rev-vdW-DF2, 7 differences between them of over 0.2 eV (0.61 on average) were 25% off, and 100% had the right sign. So rev-vdW-DF2 missed our pass mark (0.2 eV and 25%, with differences under 50% off and 85% right in sign). Trends between faces are barely tested. No measured case had a halogen, a precursor or a large ligand, or was on Mo or a compound."], "this_network": {"fragments": 64, "steps": {"with a saddle": 86, "with no saddle on their lowest proposed path": 2, "with an estimated top": 2, "dropped, since a fragment of theirs falls apart by itself": 3}, "layers": 14}, "how_steps_are_given": "Each functional's list is the reaction energy and the barrier (electronic, in eV), and log10 of the rate constant per second at 200, 300 and 400 °C. All are for the bare face, and count from reactants that lie apart, so crowding changes them. A rate is the constant times each reactant's coverage, and a landing's is for one site at its dose's pressure. The bonds and the prefactor are rev-vdW-DF2's, and the prefactor goes with the electronic barrier at 300 °C. The lists of fastest steps rank only scissions, chosen transfers and desorption, and not additions or most other reverse steps, which may be faster.", "cycle": {"simulation": "rev-vdW-DF2's at 400 °C", "outcome": "no growth of Rh, with solid Si favoured", "route": "A closed route for one unit of film, which doesn't run at any useful rate. It's pieced together from the commonest steps in any of that simulation's cycles, with a preference for taking up a co-reactant and for ordinary by-products. On balance this route takes up no SiH4.", "net": {"reaction": "Rh(C2H4)2(acac)(g) → Rh(s) + 2 C2H4(g) + 3/2 C2H2(g) + 2 CO(g) + 2 H2(g)", "electronic energy, and free energy at 200, 300 and 400 °C with each gas at 1 bar, in eV": {"rev-vdW-DF2": [6.88, 1.45, 0.49, -0.47], "r²SCAN+rVV10": [7.59, 2.17, 1.2, 0.24], "optB88-vdW": [6.7, 1.27, 0.31, -0.65], "RPBE": [5.82, 0.39, -0.57, -1.53]}, "agreement": "The functionals disagree on the sign at 300 °C, where they differ by up to 1.77 eV, or 275% of its mean size.", "by_other_methods": {"about": "Enthalpy at 298 K, partly from measurement. The gases and the solid's free atoms are in each method, in Gaussians, with rev-vdW-DF2's vibrations. The atoms condense by their elements' measured enthalpies of sublimation (CRC Handbook, 2000), and a compound forms from its elements in rev-vdW-DF2. It has no spin–orbit coupling, whose lowering of a heavy atom would put deposition further downhill. No rate or simulation uses it. Against the tabulated enthalpies of 12 reductions of gaseous halides and oxides by H₂, the mean absolute error was 0.46 eV (20% of the mean size) in ωB97M-V, 0.55 (23%) in ωB97M(2) and 0.35 (15%) in CCSD(T). So ωB97M-V missed our pass mark (0.5 eV and 15%). On the 26 reactions by which the slabs' methods were checked, the mean absolute error was 0.72 eV (21% of the mean size) in ωB97M-V, 0.85 (25%) in ωB97M(2) and 0.32 (9.4%) in CCSD(T). On the 3 that burn ligands, the mean absolute error was 1.68 eV (2.7% of the mean size) in ωB97M-V, 1.68 (2.7%) in ωB97M(2) and 0.32 (2.1%) in CCSD(T) (on the 1 that gave a value). No scored case had Rh or Ir.", "enthalpy_at_25_°C_eV": {"CCSD(T)": 4.93, "ωB97M-V": 4.9, "ωB97M(2)": 5.31}}}, "doses": [{"dose": "Rh(C2H4)2(acac)", "sum": "Rh(C2H4)2(acac)(g) → Rh(s) + 2 C2H4(g) + 3/2 C2H2(g) + 2 CO(g) + 2 H2(g)", "steps": [{"step": "Rh(C2H4)2(acac)(g) → Rh(C2H4)2(acac)*", "rev-vdW-DF2": [-3.04, 0.0, 3.7, 3.7, 3.6], "r²SCAN+rVV10": [-3.74, 0.0, 3.7, 3.7, 3.6], "optB88-vdW": [-2.97, 0.0, 3.7, 3.7, 3.6], "RPBE": [-0.08, 0.0, -2.0, -2.2, -2.3]}, {"step": "Rh(C2H4)2(acac)* → Rh(C2H4)(acac)* + C2H4*", "note": "Its top is the highest of several saddles.", "rev-vdW-DF2": [-0.91, 0.12, 11.8, 12.0, 12.2], "r²SCAN+rVV10": [-0.93, 0.16, 11.4, 11.7, 11.9], "optB88-vdW": [-0.92, 0.1, 12.0, 12.2, 12.4], "RPBE": [-1.07, 0.14, 11.7, 11.9, 12.1], "bonds_at_the_saddle": "Rh–C 2.13 Å", "log10_prefactor": 13.1}, {"step": "Rh(C2H4)(acac)* → Rh(C2H4)* + acac*", "rev-vdW-DF2": [0.17, 0.47, 8.1, 9.0, 9.6], "r²SCAN+rVV10": [0.22, 0.44, 8.4, 9.2, 9.8], "optB88-vdW": [0.16, 0.46, 8.3, 9.1, 9.7], "RPBE": [-0.02, 0.5, 7.7, 8.7, 9.3], "bonds_at_the_saddle": "Rh–O 2.85 Å", "log10_prefactor": 13.1}, {"step": "acac* → CH3C(O)CHC(CH2)O* + H*", "rev-vdW-DF2": [-0.43, 0.29, 10.1, 10.4, 10.6], "r²SCAN+rVV10": [-0.61, 0.18, 11.2, 11.3, 11.4], "optB88-vdW": [-0.36, 0.39, 9.0, 9.5, 9.8], "RPBE": [-0.03, 0.65, 6.2, 7.2, 7.9], "bonds_at_the_saddle": "C–H 1.43 Å", "log10_prefactor": 12.9}, {"step": "CH3C(O)CHC(CH2)O* → CH2C(O)CHC(CH2)O* + H*", "rev-vdW-DF2": [-0.44, 0.26, 11.3, 11.6, 11.8], "r²SCAN+rVV10": [-0.57, 0.2, 12.0, 12.2, 12.3], "optB88-vdW": [-0.39, 0.34, 10.5, 10.9, 11.2], "RPBE": [-0.29, 0.38, 10.1, 10.6, 10.9], "bonds_at_the_saddle": "C–H 1.41 Å", "log10_prefactor": 13.9}, {"step": "CH2C(O)CHC(CH2)O* → CH2C(O)CHC(CH)O* + H*", "rev-vdW-DF2": [0.24, 0.77, 6.3, 7.6, 8.4], "r²SCAN+rVV10": [0.24, 0.81, 6.0, 7.2, 8.1], "optB88-vdW": [0.32, 0.86, 5.4, 6.8, 7.8], "RPBE": [0.25, 0.78, 6.3, 7.5, 8.4], "bonds_at_the_saddle": "C–H 1.61 Å", "log10_prefactor": 14.3}, {"step": "CH2C(O)CHC(CH)O* → CH2C(O)CHC(C)O* + H*", "rev-vdW-DF2": [-0.04, 0.64, 8.2, 9.2, 9.9], "r²SCAN+rVV10": [-0.04, 0.69, 7.6, 8.7, 9.5], "optB88-vdW": [0.03, 0.71, 7.4, 8.6, 9.4], "RPBE": [-0.2, 0.48, 9.8, 10.6, 11.1], "bonds_at_the_saddle": "C–H 1.42 Å", "log10_prefactor": 14.8}, {"step": "CH2C(O)CHC(C)O* → CH2C(O)CHCO* + C*", "rev-vdW-DF2": [-1.03, 0.89, 4.2, 5.8, 6.9], "r²SCAN+rVV10": [-1.3, 0.89, 4.2, 5.8, 6.9], "optB88-vdW": [-0.93, 0.95, 3.6, 5.3, 6.5], "RPBE": [-0.67, 1.0, 3.0, 4.8, 6.1], "bonds_at_the_saddle": "C–C 1.82 Å", "log10_prefactor": 13.6}, {"step": "CH2C(O)CHCO* → CHC(O)CHCO* + H*", "rev-vdW-DF2": [0.38, 0.96, 4.5, 6.1, 7.2], "r²SCAN+rVV10": [0.39, 1.02, 3.9, 5.6, 6.7], "optB88-vdW": [0.45, 1.05, 3.6, 5.3, 6.5], "RPBE": [0.35, 0.94, 4.8, 6.3, 7.3], "bonds_at_the_saddle": "C–H 1.59 Å", "log10_prefactor": 14.5}, {"step": "CHC(O)CHCO* → CC(O)CHCO* + H*", "rev-vdW-DF2": [0.04, 0.68, 7.7, 8.8, 9.6], "r²SCAN+rVV10": [0.02, 0.72, 7.3, 8.5, 9.3], "optB88-vdW": [0.1, 0.74, 7.0, 8.3, 9.1], "RPBE": [-0.12, 0.53, 9.3, 10.1, 10.7], "bonds_at_the_saddle": "C–H 1.46 Å", "log10_prefactor": 14.8}, {"step": "CC(O)CHCO* → OCCHCO* + C*", "rev-vdW-DF2": [-0.56, 0.8, 5.5, 7.0, 8.0], "r²SCAN+rVV10": [-0.67, 0.82, 5.3, 6.8, 7.9], "optB88-vdW": [-0.52, 0.84, 5.2, 6.7, 7.8], "RPBE": [-0.46, 0.9, 4.5, 6.1, 7.3], "bonds_at_the_saddle": "C–C 2.14 Å", "log10_prefactor": 14.0}, {"step": "OCCHCO* → CHCO* + CO*", "rev-vdW-DF2": [-0.97, 0.23, 11.4, 11.8, 12.1], "r²SCAN+rVV10": [-0.96, 0.31, 10.6, 11.2, 11.5], "optB88-vdW": [-0.96, 0.26, 11.1, 11.6, 11.9], "RPBE": [-1.18, 0.07, 13.0, 13.1, 13.1], "bonds_at_the_saddle": "C–C 1.78 Å", "log10_prefactor": 13.9}, {"step": "Rh(C2H4)* → Rh* + C2H4*", "rev-vdW-DF2": [0.1, 8.7, 9.4, 9.8], "r²SCAN+rVV10": [0.07, 0.32, 9.3, 9.8, 10.2], "optB88-vdW": [0.1, 0.38, 8.6, 9.3, 9.7], "RPBE": [0.33, 0.65, 5.8, 6.9, 7.7], "bonds_at_the_saddle": "Rh–C 3.19 Å", "log10_prefactor": 12.6}, {"step": "CHCO* → CO* + CH*", "rev-vdW-DF2": [-1.21, 0.3, 10.0, 10.5, 10.9], "r²SCAN+rVV10": [-1.34, 0.27, 10.3, 10.7, 11.1], "optB88-vdW": [-1.17, 0.36, 9.4, 10.0, 10.4], "RPBE": [-1.23, 0.3, 10.0, 10.5, 10.8], "bonds_at_the_saddle": "C–C 1.59 Å", "log10_prefactor": 13.1}, {"step": "C2H4* → C2H4(g)", "times": "2", "rev-vdW-DF2": [1.43, 1.43, 1.3, 3.9, 5.6], "r²SCAN+rVV10": [1.67, 1.67, -1.2, 1.8, 3.9], "optB88-vdW": [1.4, 1.4, 1.7, 4.2, 5.9], "RPBE": [0.66, 0.66, 9.5, 10.6, 11.4], "log10_prefactor": 16.5}, {"step": "CO* → CO(g)", "times": "2", "rev-vdW-DF2": [2.12, 2.12, -6.1, -2.3, 0.3], "r²SCAN+rVV10": [2.33, 2.33, -8.4, -4.2, -1.3], "optB88-vdW": [2.06, 2.06, -5.5, -1.8, 0.7], "RPBE": [1.66, 1.66, -1.3, 1.7, 3.7], "log10_prefactor": 16.3}, {"step": "CH* → C* + H*", "rev-vdW-DF2": [-0.2, 0.64, 7.6, 8.6, 9.3], "r²SCAN+rVV10": [-0.31, 0.61, 8.0, 9.0, 9.6], "optB88-vdW": [-0.14, 0.74, 6.7, 7.8, 8.7], "RPBE": [-0.11, 0.73, 6.7, 7.9, 8.7], "bonds_at_the_saddle": "C–H 1.39 Å", "log10_prefactor": 14.3}, {"step": "2 C* → C2*", "times": "3/2", "rev-vdW-DF2": [1.88, 2.67, -15.5, -10.6, -7.1], "r²SCAN+rVV10": [2.01, 2.8, -16.9, -11.7, -8.0], "optB88-vdW": [1.68, 2.59, -14.7, -9.9, -6.5], "RPBE": [1.75, 2.6, -14.7, -9.9, -6.5], "bonds_at_the_saddle": "C–C 1.80 Å", "log10_prefactor": 12.9}, {"step": "C2* + H* → CHC*", "times": "3/2", "rev-vdW-DF2": [-0.84, 0.66, 5.7, 6.9, 7.8], "r²SCAN+rVV10": [-0.73, 0.76, 4.6, 6.1, 7.1], "optB88-vdW": [-0.82, 0.67, 5.6, 6.8, 7.7], "RPBE": [-0.9, 0.65, 5.8, 7.0, 7.8], "bonds_at_the_saddle": "C–H 1.63 Å", "log10_prefactor": 12.7}, {"step": "CHC* + H* → C2H2*", "times": "3/2", "rev-vdW-DF2": [-0.09, 0.69, 5.5, 6.8, 7.7], "r²SCAN+rVV10": [0.01, 0.76, 4.8, 6.2, 7.2], "optB88-vdW": [-0.17, 0.69, 5.4, 6.7, 7.7], "RPBE": [-0.16, 0.68, 5.6, 6.9, 7.8], "bonds_at_the_saddle": "C–H 1.54 Å", "log10_prefactor": 12.8}, {"step": "C2H2* → C2H2(g)", "times": "3/2", "rev-vdW-DF2": [3.34, 3.34, -18.3, -12.1, -7.8], "r²SCAN+rVV10": [3.66, 3.66, -21.6, -14.9, -10.2], "optB88-vdW": [3.2, 3.2, -16.8, -10.9, -6.8], "RPBE": [2.56, 2.56, -9.9, -5.3, -2.0], "log10_prefactor": 17.2}, {"step": "2 H* → H2*, with no saddle by assumption", "times": "2", "note": "Many starts of H2* fell apart as they relaxed on the learned potential PET-MAD, so the simulation lets it split and rejoin with no saddle, beside any path that has one. DFT didn't test that.", "reaction_energy_eV": {"rev-vdW-DF2": 0.99, "r²SCAN+rVV10": 1.2, "optB88-vdW": 0.89, "RPBE": 0.8}}, {"step": "H2* → H2(g)", "times": "2", "rev-vdW-DF2": [0.05, 0.05, 11.3, 11.2, 11.2], "r²SCAN+rVV10": [0.08, 0.08, 11.0, 11.0, 11.0], "optB88-vdW": [0.07, 0.07, 11.1, 11.1, 11.1], "RPBE": [-0.05, 0.0, 12.4, 12.1, 11.9], "log10_prefactor": 11.7}, {"step": "Rh* → Rh(s)", "reaction_energy_eV": {"rev-vdW-DF2": -0.83, "r²SCAN+rVV10": -0.84, "optB88-vdW": -0.76, "RPBE": -0.67}}]}]}, "competing_reactions": {"fastest_steps_of_each_reactant_and_ligand": {"Rh(C2H4)2(acac)*": [{"step": "Rh(C2H4)2(acac)* → Rh(C2H4)(acac)* + C2H4*", "values": "as above"}, {"step": "Rh(C2H4)2(acac)* → Rh(CH3C(O)CHC(CH2)O)(C2H4)2* + H*", "rev-vdW-DF2": [-0.5, 0.56, 8.1, 8.9, 9.5], "r²SCAN+rVV10": [-0.6, 0.5, 8.8, 9.4, 9.9], "optB88-vdW": [-0.47, 0.63, 7.3, 8.3, 8.9], "RPBE": [-0.35, 0.7, 6.7, 7.7, 8.5], "bonds_at_the_saddle": "C–H 1.49 Å", "log10_prefactor": 13.8}, {"step": "Rh(C2H4)2(acac)* → Rh(C2H4)2* + acac*", "note": "Its top is the highest of several saddles.", "rev-vdW-DF2": [-0.73, 5.9, 7.3, 8.3], "r²SCAN+rVV10": [-0.75, 0.91, 4.6, 6.3, 7.4], "optB88-vdW": [-0.7, 0.76, 6.3, 7.6, 8.6], "RPBE": [-0.92, 0.54, 8.6, 9.5, 10.2], "bonds_at_the_saddle": "Rh–O 3.25 Å", "log10_prefactor": 14.3}, {"step": "Rh(C2H4)2(acac)* → Rh(C2H4)2(acac)(g)", "rev-vdW-DF2": [3.04, 3.04, -12.9, -7.2, -3.1], "r²SCAN+rVV10": [3.74, 3.74, -20.3, -13.3, -8.4], "optB88-vdW": [2.97, 2.97, -12.1, -6.5, -2.6], "RPBE": [0.08, 0.08, 13.0, 13.1, 13.1], "log10_prefactor": 19.6}], "C2H4*": [{"step": "C2H4* → CH2CH* + H*", "rev-vdW-DF2": [-0.2, 0.38, 10.0, 10.4, 10.7], "r²SCAN+rVV10": [-0.32, 0.3, 10.9, 11.2, 11.4], "optB88-vdW": [-0.06, 0.52, 8.5, 9.2, 9.7], "RPBE": [0.02, 0.57, 8.0, 8.8, 9.3], "bonds_at_the_saddle": "C–H 1.56 Å", "log10_prefactor": 13.8}, {"step": "C2H4* → C2H4(g)", "values": "as above"}, {"step": "C2H4* → 2 CH2*", "rev-vdW-DF2": [0.19, 1.16, 1.0, 3.0, 4.4], "r²SCAN+rVV10": [-0.02, 1.15, 1.1, 3.1, 4.5], "optB88-vdW": [0.45, 1.23, 0.2, 2.4, 3.9], "RPBE": [0.47, 1.29, -0.3, 1.9, 3.5], "bonds_at_the_saddle": "C–C 2.04 Å", "log10_prefactor": 13.2}], "acac*": [{"step": "acac* → CH3C(O)CHC(CH2)O* + H*", "values": "as above"}]}, "the_precursor_alone": {"about": "One dose and purge of the precursor on the clean face at 400 °C, in rev-vdW-DF2's simulation.", "gases_given_off_less_taken_up_per_nm2": {"H2(g)": 9.6, "CO(g)": 2.9, "Rh(C2H4)2(acac)(g)": -1.4, "C2H4(g)": 0.54}, "left_on_each_nm2": {"C*": 8.9}, "one_of_its_routes": "Rh(C2H4)2(acac)(g) → Rh(s) + 2 C2H4(g) + 2 CO(g) + 7/2 H2(g) + 3 C*", "steps": [{"step": "Rh(C2H4)2(acac)(g) → Rh(C2H4)2(acac)*", "values": "as above"}, {"step": "Rh(C2H4)2(acac)* → Rh(C2H4)(acac)* + C2H4*", "values": "as above"}, {"step": "Rh(C2H4)(acac)* → Rh(C2H4)* + acac*", "values": "as above"}, {"step": "acac* → CH3C(O)CHC(CH2)O* + H*", "values": "as above"}, {"step": "CH3C(O)CHC(CH2)O* → CH2C(O)CHC(CH2)O* + H*", "values": "as above"}, {"step": "CH2C(O)CHC(CH2)O* → CH2C(O)CHC(CH)O* + H*", "values": "as above"}, {"step": "CH2C(O)CHC(CH)O* → CH2C(O)CHC(C)O* + H*", "values": "as above"}, {"step": "CH2C(O)CHC(C)O* → CH2C(O)CHCO* + C*", "values": "as above"}, {"step": "CH2C(O)CHCO* → CHC(O)CHCO* + H*", "values": "as above"}, {"step": "CHC(O)CHCO* → CC(O)CHCO* + H*", "values": "as above"}, {"step": "CC(O)CHCO* → OCCHCO* + C*", "values": "as above"}, {"step": "OCCHCO* → CHCO* + CO*", "values": "as above"}, {"step": "Rh(C2H4)* → Rh* + C2H4*", "values": "as above"}, {"step": "CHCO* → CO* + CH*", "values": "as above"}, {"step": "C2H4* → C2H4(g)", "times": "2", "values": "as above"}, {"step": "CO* → CO(g)", "times": "2", "values": "as above"}, {"step": "CH* → C* + H*", "values": "as above"}, {"step": "2 H* → H2*, with no saddle by assumption", "times": "7/2", "values": "as above"}, {"step": "H2* → H2(g)", "times": "7/2", "values": "as above"}, {"step": "Rh* → Rh(s)", "values": "as above"}]}, "by_thermodynamics": {"about": "Each reactant's most favourable overall reaction by itself or with the film, whatever its rate, among the calculated solids and this network's gases, by rev-vdW-DF2's free energy at 300 °C.", "Rh(C2H4)2(acac)": {"reaction": "Rh(C2H4)2(acac)(g) → Rh(s) + 17/4 C(s) + CO2(g) + 15/4 CH4(g)", "electronic energy, and free energy at 200, 300 and 400 °C with each gas at 1 bar, in eV": {"rev-vdW-DF2": [-3.92, -6.36, -6.82, -7.26], "r²SCAN+rVV10": [-3.89, -6.33, -6.79, -7.23], "optB88-vdW": [-3.87, -6.32, -6.78, -7.22], "RPBE": [-3.81, -6.25, -6.71, -7.15]}, "agreement": "The functionals agree on the sign at 300 °C, where they differ by up to 0.11 eV, or 2% of its mean size."}, "SiH4": {"reaction": "2 Rh(s) + SiH4(g) → Rh2Si(s) + 2 H2(g)", "electronic energy, and free energy at 200, 300 and 400 °C with each gas at 1 bar, in eV": {"rev-vdW-DF2": [-2.31, -2.84, -2.94, -3.04], "r²SCAN+rVV10": [-2.44, -2.97, -3.07, -3.17], "optB88-vdW": [-2.1, -2.63, -2.73, -2.83], "RPBE": [-2.12, -2.65, -2.75, -2.85]}, "agreement": "The functionals agree on the sign at 300 °C, where they differ by up to 0.34 eV, or 12% of its mean size."}}, "decomposition_in_the_gas": {"method": "Single points in Gaussian bases in our DFT code, on PBE0-D3(BJ) structures, for the single steps that a search with the learned potential OrbMol-v2 found likeliest. Saddles have transition-state theory's rates, and bonds that break without one a ceiling, from rejoining at every collision. The rates are for 10 Pa of the vapour in 100 Pa of N2, and are forward ones alone, so less is lost where the products rejoin. Surfaces, chains and routes of several steps aren't counted, and can be far faster. Against 5 measured rates of silanes' and aluminium alkyls' eliminations at high pressure, the rates were off by a mean factor of 18.1 in ωB97M-V, 19.8 in PBE0-D3(BJ) and 86.0 in r²SCAN-D4. As free-energy barriers, in ωB97M-V, 8 differences between them of over 0.2 eV (0.68 on average) were 29% off, and 100% had the right sign. So ωB97M-V missed our pass mark (tenfold, with differences under 50% off and 85% right in sign). No transition metal's rate was checked, nor the slowing at low pressure. These rates aren't in the simulation.", "Rh(C2H4)2(acac)": {"fastest_at_400_°C": "Rh(C2H4)2(acac) → Rh(C2H4)(acac) + C2H4", "log10 of a ceiling on the calculated channels' forward rate per second at 200, 300 and 400 °C": {"ωB97M-V": [1.4, 4.4, 6.1], "PBE0-D3(BJ)": [0.0, 3.3, 5.5], "r²SCAN-D4": [-1.6, 2.0, 4.5], "ωB97M(2)": [-1.4, 2.2, 4.6], "CCSD(T)": [-1.0, 2.5, 4.9]}}, "SiH4": {"fastest_at_400_°C": "SiH4 → SiH2 + H2", "doubts": ["This molecule is one of the check's. At 837 °C and high pressure, ωB97M-V's rate for single molecules is 7.4 times too slow."], "log10 of the calculated channels' forward rate per second at 200, 300 and 400 °C": {"ωB97M-V": [-13.9, -9.4, -6.3], "PBE0-D3(BJ)": [-14.8, -10.2, -6.9], "r²SCAN-D4": [-15.2, -10.5, -7.2], "ωB97M(2)": [-14.9, -10.2, -7.0], "CCSD(T)": [-14.4, -9.8, -6.7]}}}}, "simulated_growth": {"about": "Simulated every 25 °C. Growth is the metal's atoms a nm² in the last cycle, and counts from 0.15. It's unlimited, as in chemical vapour deposition, if it's over 30 or if a dose of the precursor by itself still deposits over a quarter as much after 200 to 1,900 s of it, on the shared steps, which lack any traps or routes that this cycle's add. That deposit may then still be changing, by tenfold or more. What one reactant deposits otherwise is named at about that share, and etching is a net loss of the metal. Such rates assume an endless supply of gas. Self-limited growth needn't be saturated, since the cycle may clear the residues that stop a reactant by itself. A window is where growth is self-limited, the metal's share of the deposit is within 9 at.% of the film's, the precursor doesn't go on depositing with its residues, and no foreign solid is named. One is named only if it's favoured at the end of every dose (in unlimited growth, of the precursor's), among the elements and the incomplete set of compounds, nearly all binary, that were calculated. The face also has to hold over one atom a nm² of each of its foreign elements, even if only in whole ligands, so a solid may be favoured within a window too. Of several, the one that gains most for each of its atoms is named, though another may be more stable. All four functionals put every checked deposition from a halide, a carbonyl or RuO4 too far uphill, by about half of its enthalpy's mean size, so a lack of growth, or etching, may be false even where they agree.", "doubt": "The precursor's carbon has no sink in the model's main runs, so any that stays shuts the face, and limits the growth by assumption. A lack of deposition by the precursor alone, or a window's upper end, is therefore no sign that it's stable. In the other limit, if its carbon can also become graphite with no barrier, which may be too easy, the precursor alone first goes on depositing at 175 °C in rev-vdW-DF2. Only bare C atoms and chains become graphite, so any other fragments can jam the face, and delay that by over 100 K.", "rev-vdW-DF2": {"outcomes": {"50 to 650 °C": "no growth of Rh, with solid Si favoured"}, "°C": [100, 150, 200, 250, 300, 350, 400], "Rh in a cycle": [0, 0, 0, 0, 0, 0, 0], "Rh from the precursor alone, with no sink for its carbon": [0, 0, 0, 0, 0, 0, 0], "Rh from the precursor alone, if its residues can form solids, and its carbon graphite, with no barrier": [0.0074, 0.067, 3.6, 60, 470, 2500, 12000], "C left in broken ligands by its first dose": [15, 15, 12, 10, 9.5, 9.2, 8.9], "at_400_°C_where_the_cycles_give_no_growth": {"left_on_each_nm2": {"Si*": 18, "C*": 8.9}, "most_limiting_step": "The face is still slowly filling with C, of which the doses remove less than they bring."}}, "r²SCAN+rVV10": {"outcomes": {"50 °C": "no growth of Rh, with solid RhSi favoured", "75 to 100 °C": "no growth of Rh, with solid Rh3Si4 favoured", "125 to 650 °C": "no growth of Rh, with solid Si favoured"}, "°C": [100, 150, 200, 250, 300, 350, 400], "Rh in a cycle": [0, 0, 0, 0, 0, 0, 0], "Rh from the precursor alone, with no sink for its carbon": [0, 0, 0, 0, 0, 0, 0], "Rh from the precursor alone, if its residues can form solids, and its carbon graphite, with no barrier": [0, 0.011, 0.34, 6.9, 88, 840, 4500], "C left in broken ligands by its first dose": [15, 15, 15, 12, 10, 9.4, 9.0], "at_400_°C_where_the_cycles_give_no_growth": {"left_on_each_nm2": {"Si*": 18, "C*": 9.2}, "most_limiting_step": "The face is still slowly filling with C, of which the doses remove less than they bring."}}, "optB88-vdW": {"outcomes": {"50 to 650 °C": "no growth of Rh, with solid Si favoured"}, "°C": [100, 150, 200, 250, 300, 350, 400], "Rh in a cycle": [0, 0, 0, 0, 0, 0, 0], "Rh from the precursor alone, with no sink for its carbon": [0, 0, 0, 0, 0, 0, 0], "Rh from the precursor alone, if its residues can form solids, and its carbon graphite, with no barrier": [0.0072, 0.27, 6.8, 160, 1400, 8300, 35000], "C left in broken ligands by its first dose": [15, 15, 12, 11, 10, 9.4, 9.0], "at_400_°C_where_the_cycles_give_no_growth": {"left_on_each_nm2": {"Si*": 18, "C*": 9.0}, "most_limiting_step": "The face is still slowly filling with C, of which the doses remove less than they bring."}}, "RPBE": {"outcomes": {"50 to 650 °C": "no growth of Rh, with solid Si favoured"}, "°C": [100, 150, 200, 250, 300, 350, 400], "Rh in a cycle": [0, 0, 0, 0, 0, 0, 0], "Rh from the precursor alone, with no sink for its carbon": [0, 0, 0, 0, 0, 0, 0], "Rh from the precursor alone, if its residues can form solids, and its carbon graphite, with no barrier": [0, 0, 0, 0, 0, 0, 0], "C left in broken ligands by its first dose": [0.1, 0.082, 0.064, 0.041, 0.039, 0.039, 0.039], "at_400_°C_where_the_cycles_give_no_growth": {"left_on_each_nm2": {"Si*": 18, "C*": 1.6}, "most_limiting_step": "The face is still slowly filling with C, of which the doses remove less than they bring."}}, "rev-vdW-DF2, if every adsorbate crowds every other": {"50 to 300 °C": "no growth of Rh, with solid C favoured", "325 to 650 °C": "no growth of Rh, with solid RhSi favoured"}}, "one_simulated_cycle": {"about": "Cycle 100 of rev-vdW-DF2's simulation at 400 °C, on each nm². Only the largest amounts are given.", "doses": [{"dose": "Rh(C2H4)2(acac)", "gases_given_off_less_taken_up": {}, "left_after_its_purge": {"Si*": 18, "C*": 8.9}}, {"dose": "SiH4", "gases_given_off_less_taken_up": {}, "left_after_its_purge": {"Si*": 18, "C*": 8.9}}]}, "simulated_window_up_to_400_°C": {"rev-vdW-DF2": "none", "r²SCAN+rVV10": "none", "optB88-vdW": "none", "RPBE": "none", "agreement": "No functional has one.", "rev-vdW-DF2, if every adsorbate crowds every other": "none"}}